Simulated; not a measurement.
{"formula": "Mg(XeF2)2(AsF6)2", "space_group": "Pbam", "property": "electric field gradients and quadrupole couplings", "method": {"name": "r²SCAN+rVV10", "program": "dft", "known_error": "In our tests on 74 crystals, 83 quadrupole couplings of various elements lay typically 10% from the measured ones, and within 25% four times in five, though small ones can be far off."}, "notes": ["The gradients are for atoms at rest. Vzz is the tensor's principal value of largest size. A coupling is the size of eQVzz/h, for the isotope's tabulated quadrupole moment Q (Stone, IAEA, INDC(NDS)-0833, 2021). A site's number counts its element's sites in the structure's order.", "Spin–orbit coupling is left out, which can move the gradients at and beside Xe. In our tests it moved some heavy elements' by next to nothing, and Bi's in Bi₂Se₃ by over half.", "The remaining notes are on the crystal's structure and ground state.", "The gap of a halide in r²SCAN+rVV10 is typically 25 to 35% too narrow, by our tests.", "With spin–orbit coupling a gap in r²SCAN+rVV10 is usually too narrow, so it needn't be nearer the real one than the gap without."], "caution": "The crystal's structure or ground state is in some doubt; see the notes after the results.", "structure": {"cell": {"a": 9.13, "b": 13.553, "c": 5.37}, "sites": [["Mg", "2a", 0, 0, 0], ["As", "4h", 0.2328, 0.075, 0.5], ["Xe", "4g", 0.1362, 0.3362, 0], ["F", "4g", -0.0419, 0.2569, 0], ["F", "4g", 0.1731, 0.9198, 0], ["F", "4h", 0.2421, 0.2013, 0.5], ["F", "4h", 0.2945, 0.4494, 0.5], ["F", "8i", 0.0909, 0.0851, 0.2694], ["F", "8i", 0.1388, 0.5657, 0.2681]], "relaxed_in": "r²SCAN+rVV10", "starting_structure": "a measured one from the Crystallography Open Database"}, "values": {"sites": {"Mg": {"Vzz_1e21_V_per_m2": -1.29, "asymmetry": 0.31, "isotope": "25Mg", "quadrupole_coupling_size_MHz": 6.23, "highest_NQR_line_MHz": 1.83}, "As": {"Vzz_1e21_V_per_m2": -4.91, "asymmetry": 0.38, "Vzz_axis": "towards a neighbouring F", "isotope": "75As", "quadrupole_coupling_size_MHz": 36.9, "highest_NQR_line_MHz": 18.9}, "Xe": {"Vzz_1e21_V_per_m2": 256, "asymmetry": 0.01, "isotope": "131Xe", "quadrupole_coupling_size_MHz": 707, "highest_NQR_line_MHz": 353}, "F1": {"Vzz_1e21_V_per_m2": 28.8, "asymmetry": 0.01}, "F2": {"Vzz_1e21_V_per_m2": 19.7, "asymmetry": 0.02}, "F3": {"Vzz_1e21_V_per_m2": 21.0, "asymmetry": 0.0}, "F4": {"Vzz_1e21_V_per_m2": 20.8, "asymmetry": 0.03}, "F5": {"Vzz_1e21_V_per_m2": 18.2, "asymmetry": 0.09}, "F6": {"Vzz_1e21_V_per_m2": 20.4, "asymmetry": 0.02}}}, "ground_state": {"method": "r²SCAN+rVV10", "program": "dft", "energy_above_hull_meV_per_atom": 0, "magnetic_order": "none"}, "notes_on_the_results": {"notes": ["By Löwdin's projections, As's p orbital along the axis of Vzz holds 0.56 electrons, and the two across it 0.56 each on average. These counts move charge from anions to cations, so they compare only between sites with like neighbours, and to about 0.03 electron. In our tests an imbalance of under 0.2 electron followed the gradient poorly.", "The remaining notes are on the crystal's structure and ground state.", "The crystal's relaxation moved far from the starting structure.", "Its volume ends 8% smaller and its cell's b ends 11% shorter than in the measured structure from which it began. The calculation leaves out thermal and zero-point expansion.", "The ground state's band edges weren't searched for again with spin–orbit coupling, so its gap with that may be too wide."]}, "run_times": {"this_property": ["r²SCAN+rVV10 single point with electric field gradients (42 atoms, 60 k-points): 29 s on 16 vCPUs (AMD EPYC).", "r²SCAN+rVV10 single point (42 atoms, 60 k-points): 41 s on 16 vCPUs (AMD EPYC).", "Together these used 19 vCPU-minutes."]}}